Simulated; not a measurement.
{"formula": "Sr2Pd3P3", "space_group": "Immm", "property": "orbital make-up of the electronic states", "method": {"name": "r²SCAN, with Löwdin's projections of the states", "program": "our DFT code", "known_error": "In our tests on 61 crystals, our DFT code and VASP agreed within 0.05 eV on a centre and 1 point on a share nine times in ten, but another choice of orbitals often changes a share by 10 to 60% of itself, and typically moves a centre by 0.1 eV, or by 0.3 for an early metal's d and 0.7 for a metal's p."}, "notes": ["Our DFT code projects the states on free atoms' orbitals, made orthogonal by Löwdin's method, and our own script averages over energy, so counts and shares are approximate.", "A shell's centre is the mean energy of the middle 80% of its filled states, over all its element's atoms, and its marks are the means around their 10% and 90% points. Its count includes its share of the bonds, so a formally empty shell has one too.", "Energies are from the Fermi level, and states are counted down to −12 eV, or −17 for P 3p. A shell may have gaps between its marks, so its centre is a mean and needn't be a level. Weight in a distant band can pull a mark far out, and the centre too.", "Densities of states are of both spins, and are converged to about 5%, except beside narrow peaks and in dips. Those at the Fermi level are averaged over about 0.1 eV, so beside a steep edge they take in its tail.", "The rest of the states lies in shells that aren't named, such as most elements' outer s, or in no orbital, as between the atoms. Most metals' empty p shells aren't projected on, so their neighbours' counts and shares take in part of that weight.", "The empty d shell of Sr is projected on for the shares, and not for the counts.", "The d shell of Sr is wide enough to take in part of the neighbours' states, so its weight at the Fermi level can be too high.", "The remaining notes are on the crystal's structure and ground state.", "A measured crystal that otherwise matches it is reported with a distortion to a lower symmetry, which the calculated one lacks."], "values": {"filled_shells": {"Pd 4d": {"electrons_per_atom": 9.3, "centre_eV": -3.24, "lower_mark_eV": -5.1, "upper_mark_eV": -1.4}, "P 3p": {"electrons_per_atom": 4.0, "centre_eV": -3.71, "lower_mark_eV": -6.3, "upper_mark_eV": -0.7}}, "states_at_the_fermi_level_per_eV_per_atom": 0.26, "mean_states_per_eV_per_atom_in_ranges_from_the_fermi_level": {"−1.5 to 0 eV": 0.53, "−0.3 to 0 eV": 0.46, "0 to 0.3 eV": 0.21, "0 to 1.5 eV": 0.26}, "shares_at_the_fermi_level_percent": {"P 3p": 41, "Pd 4d": 34, "Sr 4d": 16, "the rest": 10}, "states_at_the_fermi_level_per_eV_per_atom_of_its_element": {"Sr 4d": 0.16, "Pd 4d": 0.23, "P 3p": 0.28}}, "structure": {"cell": {"a": 4.201, "b": 4.242, "c": 34.35}, "sites": [["Sr", "4i", 0, 0, 0.1775], ["Sr", "4j", 0.5, 0, 0.0727], ["Pd", "2a", 0, 0, 0], ["Pd", "2c", 0.5, 0.5, 0], ["Pd", "4j", 0.5, 0, 0.2508], ["Pd", "4j", 0.5, 0, 0.3899], ["P", "4i", 0, 0, 0.2887], ["P", "4i", 0, 0, 0.3544], ["P", "4j", 0.5, 0, 0.46]], "relaxed_in": "r²SCAN", "starting_structure": "a calculated one from the Materials Project"}, "ground_state": {"method": "r²SCAN", "program": "our DFT code", "energy_above_hull_meV_per_atom": 0, "magnetic_order": "none"}, "notes_on_the_results": {"notes": ["Within 1.5 eV of the Fermi level the density of states, per eV and atom and averaged over about 0.1 eV, is highest (0.76) at −1.45 eV. Within 1.5 eV of the Fermi level it is lowest (0.19) at +0.75 eV."]}, "run_times": {"this_property": ["Our DFT code, r²SCAN single point with density of states, 2 runs (16 atoms, 9×9×9 k-mesh, 16×16×16 k-mesh for the density of states): 2.0 to 2.3 min each on 16 vCPUs (AMD EPYC).", "Of these, the runs added for the analysis of the shells (methods run: r²SCAN) used 32 vCPU-minutes.", "Of these, the runs added for the analysis of the Fermi level (methods run: r²SCAN) used 37 vCPU-minutes.", "A calculation may also rest on runs that weren't added for it."]}}